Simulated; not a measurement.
{"fragment": "OC(O)C(O)O", "formula": "C2O4", "face": "Cu(111)", "about": "Part of a network of reactions for the thermal atomic layer deposition of Cu on itself. The slab was cut from the crystal at rev-vdW-DF2's lattice (a = 3.608 Å), and is 6.2 Å thick, with its lowest 50% of atoms held. In rev-vdW-DF2's tests of this slab with Cl, CO and an adatom, a finer k-mesh than the energies' moved an energy of adsorption by up to 0.02 eV (1.4%), a wider cell (where the site was the same) by 0.03 eV (2.2%), and more held layers by 0.04 eV (3.0%), where the percentages are of those energies' mean size.", "method": "Plane-wave PAW DFT. rev-vdW-DF2 made the structures and vibrations, from starts that learned potentials proposed, and r²SCAN+rVV10, optB88-vdW and RPBE are single points on those structures. optB88-vdW is close kin to rev-vdW-DF2, so their agreement shows little, and RPBE has no dispersion, so it binds large fragments too weakly. A star marks what is adsorbed. Each fragment is alone in its cell on a clean face, where a film that grows is crowded and rough. Energies are electronic, with no zero-point energy unless they say so. The slab is Cu64, with its lowest 32 atoms held, in a cell of 0.90 nm² by 22.5 Å, with a dipole correction. Its k-mesh is 2×2 shifted for structures and 4×4 shifted for energies, which are extrapolated from a Gaussian smearing of 0.2 eV. Each energy had a search for lower electronic states. rev-vdW-DF2's also tested for a magnet, and the other methods have spin only where it found one. Free molecules and solids were relaxed in rev-vdW-DF2 too, in cells and meshes of their own, and each method has one cutoff for them and the slab. Atoms count as bonded within 1.22 times the sum of their covalent radii plus 0.1 Å, and hollows of different stacking aren't told apart. Wavenumbers are with the slab held still, so by the reduced mass the stretch of a bond to one of its atoms is too low, by up to about half where that atom is much the lighter.", "search": "The learned potential PET-MAD relaxed 112 starts, which were made by docking it at random sites. It then tried 96 changes to the lowest. Another learned potential relaxed 144 more starts. DFT relaxed 5 of the proposed structures.", "known_errors": ["Against 9 binding energies of H, O and small molecules on Ru, Rh and Ir, derived from measurements, the mean absolute error was 0.33 eV (29% of the mean size) in rev-vdW-DF2, 0.49 (43%) in r²SCAN+rVV10, 0.33 (29%) in optB88-vdW and 0.29 (25%) in RPBE. In rev-vdW-DF2, all of them were too strong. RPBE's error is mostly that of NH₃ and two alkanes, which it binds too weakly or not at all. In rev-vdW-DF2, 7 differences between them of over 0.2 eV (0.61 on average) were 25% off, and 100% had the right sign. So rev-vdW-DF2 missed our pass mark (0.2 eV and 25%, with differences under 50% off and 85% right in sign). Trends between faces are barely tested. No measured case had a halogen, a precursor or a large ligand, or was on Mo or a compound.", "No measured case had B, Si, P, a bare cluster or a C–C scission, and the error in an energy of formation grows with each atom.", "A random 75 early fragments were searched again, about three times as hard and from another seed. In rev-vdW-DF2 that found a state over 0.1 eV lower (3% of a mean formation energy) in 6 of them, by at most 0.8 eV. The larger ones among them had had about 50 to 65 starts on PET-MAD, where later ones have 112."], "first_starts_that_became_something_else_on_PET-MAD": {"2 CO2*": 2}, "formation_energy_eV": {"reaction": "4 H2O(g) + 2 CH4(g) → OC(O)C(O)O* + 8 H2(g)", "rev-vdW-DF2": 4.55, "r²SCAN+rVV10": 4.64, "optB88-vdW": 4.26, "RPBE": 6.13, "range": "1.87 eV, 38% of their mean size (0.38 eV without RPBE)", "signs": "agree"}, "in_rev-vdW-DF2": {"bonded": "O to 2 Cu (×2); O to 1 Cu", "bonds_to_the_slab_Å": {"O1–Cu(s)": [2.04, 2.12], "O5–Cu(s)": [2.05], "O6–Cu(s)": [2.14, 2.18]}, "own_bonds_Å": {"O1–C2": 1.35, "C2–O3": 1.2, "C2–C4": 1.54, "C4–O5": 1.26, "C4–O6": 1.29}, "bader_charge_e": -1.31, "bader_charges_e": {"O1": -1.1, "C2": 1.6, "O3": -1.09, "C4": 1.53, "O5": -1.13, "O6": -1.12}, "work_function_eV": {"clean": 5.02, "with_it": 6.07}, "d_band_centre_of_the_bonded_atoms_when_clean_eV": -2.44, "largest_move_of_a_slab_atom_Å": 0.15, "wavenumbers_cm-1": "47 62 106 140 175 194 214 294 295 418 693 735 759 830 1037 1267 1463 1734", "poses_and_their_eV_above_it_on_the_structures_mesh": [["O to 2 Cu (×2); O to 1 Cu", 0.0], ["O to 3 Cu; O to 1 Cu (×2)", 0.01], ["O to 1 Cu (×4); C to 1 Cu", 0.1], ["O to 1 Cu (×4)", 0.19]], "structure_Å": "O1 0.00 0.00 1.67; C2 -0.68 0.59 2.67; O3 -0.83 0.14 3.78; C4 -1.26 1.93 2.17; O5 -0.50 2.92 2.05; O6 -2.48 1.87 1.73; Cu(s) -0.57 -1.30 0.10; Cu(s) 0.76 0.95 0.03; Cu(s) -0.49 3.25 0.02; Cu(s) -1.94 0.88 -0.10; Cu(s) -3.12 3.15 0.09"}, "run_times": ["a search for a fragment's poses with the learned potential PET-MAD (70 atoms): 641 s on 16 vCPUs (Intel Xeon).", "relaxations with a learned potential, and not DFT (70 atoms): 14 s on one shared H100.", "rev-vdW-DF2 relaxation of a slab, 6 runs (64 to 70 atoms): 33 to 188 s each on 16 vCPUs (AMD EPYC, Intel Xeon).", "rev-vdW-DF2 single point on a slab, with a search for lower electronic states, 4 runs (64 to 70 atoms): 61 to 448 s each on 16 vCPUs (AMD EPYC, Intel Xeon).", "r²SCAN+rVV10 single point on a slab, with a search for lower electronic states, 2 runs (64 to 70 atoms): 156 to 350 s each on 16 vCPUs (AMD EPYC, Intel Xeon).", "optB88-vdW single point on a slab, with a search for lower electronic states, 2 runs (64 to 70 atoms): 51 to 111 s each on 16 vCPUs (AMD EPYC, Intel Xeon).", "RPBE single point on a slab, with a search for lower electronic states, 2 runs (64 to 70 atoms): 42 to 85 s each on 16 vCPUs (AMD EPYC, Intel Xeon).", "rev-vdW-DF2 force constants of an adsorbate by finite differences in the DFT code (70 atoms): 815 s on 16 vCPUs (Intel Xeon)."]}